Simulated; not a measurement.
{"series": "Wet etching by HBr, with 3 further water molecules: M(OH)₂(H₂O)–NH₂", "what_changes": "the element M", "about": "These values are gathered from the members' own records, and the series may have further members that aren't given here. A pair of members is compared in the methods that have both. The methods disagree on it if two put it in opposite orders, each by more than any stated margin, and it's otherwise too close to tell if one is within that margin. Signs are counted likewise. A percentage is null where the mean size is within the margin. Agreement between methods doesn't show that they're right.", "quantities": [{"quantity": "the free-energy barrier at 25 °C, in kJ/mol, as the largest rise from the separate reactants, their complex or an intermediate", "methods_and_checks": ["Each cluster is a free molecule, whose name gives the bond that breaks after a dash, or as atoms 1 and 2 of its SMILES, and one step's rate isn't a film's etch rate. The functionals' values are def2-TZVPD single points by PySCF 2.15.1, in SMD water unless another continuum is named, on B3LYP-D4's structures, which a learned potential proposed, and with B3LYP-D4's vibrations. Any CCSD(T) is Psi4 1.11's DLPNO, with MP2's correction to the basis limit and ωB97M-V's solvation. The separate reactants are the cluster alone, and the etchant with its waters, each at 1 mol/L but for water, which is pure. Every method's barrier is along the path whose top is the lowest found by ωB97M-V, though it may start from a minimum beside that path, and every method's highest free energy is on that same path, which needn't be the lowest by the other methods. These calculations missed their check against measurements. ωB97M-V's barriers are 13 kJ/mol (17%) off on average for molecules in water, and order 49 of 53 clearly different pairs rightly, but its differences are about as far off as the measured ones are large. Against films' etch rates it's 27 kJ/mol (30%) off for Si, Ge and their compounds, and 44 (54%) too low for metals' oxides. It orders only 24 of 35 clear pairs of films rightly, and wrongly makes nitride faster than silica in dilute HF, and Ge slower than Si in H₂O₂.", "A metal starts with at most four neighbours here, fewer than it has in many solids, and so may react far more easily than its film. Its levels include its uptake of water, which is taken to be fast, so they aren't like for like with a nonmetal's. It can take up only the case's own few waters, which it shares with any second metal, so it may still have too few.", "The etchant's parts start together, and the cost of bringing them together from a dilute bath is left out."], "members": [{"member": "Al(OH)₂(H₂O)–NH₂", "note": "Binding first. Its zero leaves out the coming together of Br⁻ and H₃O⁺ from a dilute bath, whose free energy is +25 kJ/mol by ωB97M-V at 1 mol/L, from three waters round each. The cluster's form has NH₃(Al) and OH(Al) in place of the named form's NH₂(Al) and OH₂(Al), since none was found that is clearly lower by ωB97M-V.", "ωB97M-V": 55.9, "PBE0-D3(BJ)": 56.6, "r²SCAN-D4": 61.0, "LC-ωPBE-D3(BJ)": 55.4, "ωB97M-V in C-PCM": 56.1}, {"member": "Ga(OH)₂(H₂O)–NH₂", "note": "Binding first. Its zero leaves out the coming together of Br⁻ and H₃O⁺ from a dilute bath, whose free energy is +25 kJ/mol by ωB97M-V at 1 mol/L, from three waters round each. The cluster's form has NH₃(Ga) and OH(Ga) in place of the named form's NH₂(Ga) and OH₂(Ga), since none was found that is clearly lower by ωB97M-V.", "ωB97M-V": 39.6, "PBE0-D3(BJ)": 42.5, "r²SCAN-D4": 36.7, "LC-ωPBE-D3(BJ)": 43.8, "ωB97M-V in C-PCM": 34.3}, {"member": "In(OH)₂(H₂O)–NH₂", "note": "Binding first. Its zero leaves out the coming together of Br⁻ and H₃O⁺ from a dilute bath, whose free energy is +25 kJ/mol by ωB97M-V at 1 mol/L, from three waters round each. The cluster's form has NH₃(In) and OH(In) in place of the named form's NH₂(In) and OH₂(In), since none was found that is clearly lower by ωB97M-V.", "ωB97M-V": 46.8, "PBE0-D3(BJ)": 45.1, "r²SCAN-D4": 48.5, "LC-ωPBE-D3(BJ)": 48.3, "ωB97M-V in C-PCM": 50.2}], "agreement": {"margin": 4.0, "all methods": {"on_each_member's_sign": {"agree": 3, "disagree": 0}, "on_each_pair's_order": {"agree": 2, "disagree": 0, "too_close_to_tell": 1}}, "PBE0-D3(BJ) against ωB97M-V": {"on_each_member's_sign": {"agree": 3, "disagree": 0}, "on_each_pair's_order": {"agree": 2, "disagree": 0, "too_close_to_tell": 1}, "mean_difference": 0.633, "mean_absolute_difference_as_percent_of_the_mean_size": 3.7, "mean_absolute_difference_in_changes_between_members_as_percent_of_their_mean_size": 28.2}, "r²SCAN-D4 against ωB97M-V": {"on_each_member's_sign": {"agree": 3, "disagree": 0}, "on_each_pair's_order": {"agree": 3, "disagree": 0}, "mean_difference": 1.3, "mean_absolute_difference_as_percent_of_the_mean_size": 6.8, "mean_absolute_difference_in_changes_between_members_as_percent_of_their_mean_size": 49.1}, "LC-ωPBE-D3(BJ) against ωB97M-V": {"on_each_member's_sign": {"agree": 3, "disagree": 0}, "on_each_pair's_order": {"agree": 3, "disagree": 0}, "mean_difference": 1.73, "mean_absolute_difference_as_percent_of_the_mean_size": 4.4, "mean_absolute_difference_in_changes_between_members_as_percent_of_their_mean_size": 28.8}, "ωB97M-V in C-PCM against ωB97M-V": {"on_each_member's_sign": {"agree": 3, "disagree": 0}, "on_each_pair's_order": {"agree": 3, "disagree": 0}, "mean_difference": -0.567, "mean_absolute_difference_as_percent_of_the_mean_size": 6.3, "mean_absolute_difference_in_changes_between_members_as_percent_of_their_mean_size": 53.4}}}, {"quantity": "the path's highest free energy above the separate reactants at 25 °C, in kJ/mol", "methods_and_checks": ["Each cluster is a free molecule, whose name gives the bond that breaks after a dash, or as atoms 1 and 2 of its SMILES, and one step's rate isn't a film's etch rate. The functionals' values are def2-TZVPD single points by PySCF 2.15.1, in SMD water unless another continuum is named, on B3LYP-D4's structures, which a learned potential proposed, and with B3LYP-D4's vibrations. Any CCSD(T) is Psi4 1.11's DLPNO, with MP2's correction to the basis limit and ωB97M-V's solvation. The separate reactants are the cluster alone, and the etchant with its waters, each at 1 mol/L but for water, which is pure. Every method's barrier is along the path whose top is the lowest found by ωB97M-V, though it may start from a minimum beside that path, and every method's highest free energy is on that same path, which needn't be the lowest by the other methods. These calculations missed their check against measurements. ωB97M-V's barriers are 13 kJ/mol (17%) off on average for molecules in water, and order 49 of 53 clearly different pairs rightly, but its differences are about as far off as the measured ones are large. Against films' etch rates it's 27 kJ/mol (30%) off for Si, Ge and their compounds, and 44 (54%) too low for metals' oxides. It orders only 24 of 35 clear pairs of films rightly, and wrongly makes nitride faster than silica in dilute HF, and Ge slower than Si in H₂O₂.", "A metal starts with at most four neighbours here, fewer than it has in many solids, and so may react far more easily than its film. Its levels include its uptake of water, which is taken to be fast, so they aren't like for like with a nonmetal's. It can take up only the case's own few waters, which it shares with any second metal, so it may still have too few.", "The etchant's parts start together, and the cost of bringing them together from a dilute bath is left out."], "members": [{"member": "Al(OH)₂(H₂O)–NH₂", "ωB97M-V": 32.6, "PBE0-D3(BJ)": 36.2, "r²SCAN-D4": 37.1, "LC-ωPBE-D3(BJ)": 34.8, "ωB97M-V in C-PCM": 23.9}, {"member": "Ga(OH)₂(H₂O)–NH₂", "ωB97M-V": 13.7, "PBE0-D3(BJ)": 14.1, "r²SCAN-D4": 13.2, "LC-ωPBE-D3(BJ)": 19.9, "ωB97M-V in C-PCM": 0.2}, {"member": "In(OH)₂(H₂O)–NH₂", "ωB97M-V": -31.8, "PBE0-D3(BJ)": -23.2, "r²SCAN-D4": -32.7, "LC-ωPBE-D3(BJ)": -21.9, "ωB97M-V in C-PCM": -51.3}], "agreement": {"margin": 4.0, "all methods": {"on_each_member's_sign": {"agree": 2, "disagree": 0, "too_close_to_tell": 1}, "on_each_pair's_order": {"agree": 3, "disagree": 0}}, "PBE0-D3(BJ) against ωB97M-V": {"on_each_member's_sign": {"agree": 3, "disagree": 0}, "on_each_pair's_order": {"agree": 3, "disagree": 0}, "mean_difference": 4.2, "mean_absolute_difference_as_percent_of_the_mean_size": 16.1, "mean_absolute_difference_in_changes_between_members_as_percent_of_their_mean_size": 12.7}, "r²SCAN-D4 against ωB97M-V": {"on_each_member's_sign": {"agree": 3, "disagree": 0}, "on_each_pair's_order": {"agree": 3, "disagree": 0}, "mean_difference": 1.03, "mean_absolute_difference_as_percent_of_the_mean_size": 7.6, "mean_absolute_difference_in_changes_between_members_as_percent_of_their_mean_size": 8.4}, "LC-ωPBE-D3(BJ) against ωB97M-V": {"on_each_member's_sign": {"agree": 3, "disagree": 0}, "on_each_pair's_order": {"agree": 3, "disagree": 0}, "mean_difference": 6.1, "mean_absolute_difference_as_percent_of_the_mean_size": 23.4, "mean_absolute_difference_in_changes_between_members_as_percent_of_their_mean_size": 12.0}, "ωB97M-V in C-PCM against ωB97M-V": {"on_each_member's_sign": {"agree": 2, "disagree": 0, "too_close_to_tell": 1}, "on_each_pair's_order": {"agree": 3, "disagree": 0}, "mean_difference": -13.9, "mean_absolute_difference_as_percent_of_the_mean_size": 53.4, "mean_absolute_difference_in_changes_between_members_as_percent_of_their_mean_size": 16.8}}}, {"quantity": "the free energy of the whole reaction with the neutral reagent, between separate molecules with no explicit water at 25 °C, in kJ/mol", "methods_and_checks": ["Each cluster is a free molecule, whose name gives the bond that breaks after a dash, or as atoms 1 and 2 of its SMILES, and one step's rate isn't a film's etch rate. The functionals' values are def2-TZVPD single points by PySCF 2.15.1, in SMD water unless another continuum is named, on B3LYP-D4's structures, which a learned potential proposed, and with B3LYP-D4's vibrations. Any CCSD(T) is Psi4 1.11's DLPNO, with MP2's correction to the basis limit and ωB97M-V's solvation. The separate reactants are the cluster alone, and the etchant with its waters, each at 1 mol/L but for water, which is pure.", "Against eight measured equilibria, ωB97M-V's net reactions are 28 kJ/mol (109%) too favourable for the four in which HF replaces a borate's OH, and 6 (47%) off on average for the rest."], "members": [{"member": "Al(OH)₂(H₂O)–NH₂", "note": "The form of [NH2][Al]([OH])([OH])<-[OH2] that is used has NH₃(Al) and OH(Al) in place of the named form's NH₂(Al) and OH₂(Al), since none was found that is clearly lower by ωB97M-V.", "ωB97M-V": -11.6, "PBE0-D3(BJ)": -12.8, "r²SCAN-D4": -9.6, "LC-ωPBE-D3(BJ)": -8.8, "CCSD(T)": -11.2, "ωB97M-V in C-PCM": -8.4}, {"member": "Ga(OH)₂(H₂O)–NH₂", "note": "The form of [NH2][Ga]([OH])([OH])<-[OH2] that is used has NH₃(Ga) and OH(Ga) in place of the named form's NH₂(Ga) and OH₂(Ga), since none was found that is clearly lower by ωB97M-V.", "ωB97M-V": -32.7, "PBE0-D3(BJ)": -34.4, "r²SCAN-D4": -31.4, "LC-ωPBE-D3(BJ)": -26.1, "CCSD(T)": -29.7, "ωB97M-V in C-PCM": -31.9}, {"member": "In(OH)₂(H₂O)–NH₂", "note": "The form of [NH2][In]([OH])([OH])<-[OH2] that is used has NH₃(In) and OH(In) in place of the named form's NH₂(In) and OH₂(In), since none was found that is clearly lower by ωB97M-V.", "ωB97M-V": -68.9, "PBE0-D3(BJ)": -71.7, "r²SCAN-D4": -69.3, "LC-ωPBE-D3(BJ)": -62.2, "CCSD(T)": -68.0, "ωB97M-V in C-PCM": -68.1}], "agreement": {"margin": 4.0, "all methods": {"on_each_member's_sign": {"agree": 3, "disagree": 0}, "on_each_pair's_order": {"agree": 3, "disagree": 0}}, "PBE0-D3(BJ) against ωB97M-V": {"on_each_member's_sign": {"agree": 3, "disagree": 0}, "on_each_pair's_order": {"agree": 3, "disagree": 0}, "mean_difference": -1.9, "mean_absolute_difference_as_percent_of_the_mean_size": 5.0, "mean_absolute_difference_in_changes_between_members_as_percent_of_their_mean_size": 2.8}, "r²SCAN-D4 against ωB97M-V": {"on_each_member's_sign": {"agree": 3, "disagree": 0}, "on_each_pair's_order": {"agree": 3, "disagree": 0}, "mean_difference": 0.967, "mean_absolute_difference_as_percent_of_the_mean_size": 3.3, "mean_absolute_difference_in_changes_between_members_as_percent_of_their_mean_size": 4.2}, "LC-ωPBE-D3(BJ) against ωB97M-V": {"on_each_member's_sign": {"agree": 3, "disagree": 0}, "on_each_pair's_order": {"agree": 3, "disagree": 0}, "mean_difference": 5.37, "mean_absolute_difference_as_percent_of_the_mean_size": 14.2, "mean_absolute_difference_in_changes_between_members_as_percent_of_their_mean_size": 6.8}, "CCSD(T) against ωB97M-V": {"on_each_member's_sign": {"agree": 3, "disagree": 0}, "on_each_pair's_order": {"agree": 3, "disagree": 0}, "mean_difference": 1.43, "mean_absolute_difference_as_percent_of_the_mean_size": 3.8, "mean_absolute_difference_in_changes_between_members_as_percent_of_their_mean_size": 4.5}, "ωB97M-V in C-PCM against ωB97M-V": {"on_each_member's_sign": {"agree": 3, "disagree": 0}, "on_each_pair's_order": {"agree": 3, "disagree": 0}, "mean_difference": 1.6, "mean_absolute_difference_as_percent_of_the_mean_size": 4.2, "mean_absolute_difference_in_changes_between_members_as_percent_of_their_mean_size": 4.2}}}]}